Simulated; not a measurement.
{"formula": "Ca2Au7Zn2", "space_group": "C2/m", "property": "plasma frequency and Fermi velocity", "method": {"name": "r²SCAN", "program": "The DFT code and BoltzTraP2 26.3.1", "known_error": "In our tests on 28 metals, its plasma frequencies missed the measured ones by 13% in the median and were mostly too high, most of all in the magnets Fe and FeSn, at 1.7 and 2.6 times the measured."}, "notes": ["BoltzTraP2 interpolated the bands from 5670 irreducible k-points. The sums over the Fermi surface are at 300 K, without spin–orbit coupling. The plasma frequency is Drude's, unscreened. All electrons are taken to have one mean free path λ, which isn't calculated. Correlations that make electrons heavier are left out."], "structure": {"cell": {"a": 10.262, "b": 9.1, "c": 5.391, "beta": 116.41}, "sites": [["Ca", "4g", 0, 0.2465, 0], ["Au", "2c", 0, 0, 0.5], ["Au", "4i", 0.2736, 0, 0.0148], ["Au", "8j", 0.163, 0.2544, 0.6453], ["Zn", "4i", 0.2687, 0, 0.5119]], "relaxed_in": "r²SCAN", "starting_structure": "a calculated one from the Alexandria database"}, "values": {"plasma_frequency_eV": 4.92, "rms_fermi_velocity_1e5_m_per_s": 7.65, "resistivity_times_mean_free_path_1e-16_ohm_m2": 16.6, "lowest_plasma_frequency_eV": 3.38, "highest_plasma_frequency_eV": 6.33, "resistivity_times_mean_free_path_along_best_axis_1e-16_ohm_m2": 10.5, "resistivity_times_mean_free_path_along_worst_axis_1e-16_ohm_m2": 29.5}, "ground_state": {"method": "r²SCAN", "program": "dft", "energy_above_hull_meV_per_atom": 61, "magnetic_order": "none"}, "notes_on_the_results": {"notes": ["The plasma frequency is 6.33 eV along b, 4.59 at 7° from c and 3.38 at 7° from the normal to the bc plane, with a root mean square of 4.92. On their own k-mesh, these sums have 0.32 states per eV and atom at the Fermi level.", "The resistivity times λ is 10.5 × 10⁻¹⁶ Ω m² along b, 19.3 at 8° from c and 29.5 at 8° from the normal to the bc plane, with a harmonic mean of 16.6."]}, "run_times": {"this_property": ["r²SCAN single point with band energies, 15 runs (11 atoms, 245 k-points): from 20 s (bands at 108 k-points) to 68 s (bands at 945 k-points) on 16 vCPUs, summing to 11 min.", "BoltzTraP2, band interpolation and Boltzmann transport, 4 runs (11 atoms, 5 bands): from 8 s (108 irreducible k-points) to 27 s (1,963 irreducible k-points) on 4 vCPUs (AMD EPYC), summing to 54 s.", "BoltzTraP2, band interpolation and Boltzmann transport (11 atoms, 5 bands, 5,670 irreducible k-points): 1.9 min on 32 vCPUs (AMD EPYC).", "Together these used 3.9 vCPU-hours."]}}